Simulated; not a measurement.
{"property": "core-level binding energies and their shifts (XPS)", "surface": "bare Ru(0001)", "species": "What this step leaves on the surface.", "step": "Dissociative adsorption, on bare Ru(0001): MoO₂Cl₂ dissociates at its bond to O", "equation": "MoO₂Cl₂ → MoOCl₂* + O*", "notation": "A star marks what is bound to the surface.", "molecules": ["MoO₂Cl₂, dichlorodioxomolybdenum"], "structure_from": "r²SCAN+rVV10 in our DFT code relaxed it, after a search with a learned potential. In that functional the step's energy is -3.50 eV, where a negative one is downhill. That doesn't show that the step occurs, and the product may have lower forms.", "series": ["Core levels after a step on several surfaces: MoO₂Cl₂ dissociates at its bond to O, changing the surface", "Core levels after a step on bare Ru(0001): MoO₂Cl₂ dissociates at its bond to L, changing which ligand L reacts"], "slab": "The slab was cut from the bulk crystal, with 4 atomic layers. The lowest 2 are held at the bulk's places. Here its cell has 64 Ru, Mo, 2 O and 2 Cl in all, on 1.01 nm², which makes 0.99 of the added species per nm².", "definition": "A binding energy is the energy that takes one electron out of that atom's core shell, with the other electrons relaxed and the nuclei held, as in the main line of an X-ray photoelectron spectrum (XPS). It counts from the Fermi level. For a shift from a gas, the clean face's work function is added. A shift is this line less the other, so that a positive one is a higher binding energy. Its initial-state part is the change in the depth of the shell's Kohn–Sham level without a hole, and its final-state part is the rest, which is negative where the hole is better screened. Satellites, multiplets and vibrations are left out.", "method": "Plane-wave PAW DFT in VASP 6.6.1, in r²SCAN, RPBE and PBEsol, all on that one structure, with a cutoff of 450 eV, real-space projectors, Gaussian smearing of 0.15 eV, a shifted 3×3 mesh, and the Coulomb kernel cut off across the vacuum. The PAW files are Ru, Mo_sv, O and Cl_GW. Each energy is the difference of two self-consistent total energies, with and without the hole (ΔSCF). The hole is spherical and has no spin, and the rest of the core is frozen. The runs have no spin. The electron goes to the Fermi level. Our own classical correction, for a charge and its mirror image with the calculated dipole, takes out the repulsion of the hole's periodic images. Charges are Bader's, from critic2, and count the hole's own. They're only a rough guide to a shift, since a hole makes its atom's basin swell, and the border between two atoms of one element moves easily. So a species' gain of Bader electrons overstates what the hole draws from the slab, most of all where its atom is bonded to the surface. A bond here is a distance within about 0.4 Å of the sum of two covalent radii.", "scale": "The calculation gives only differences, so each functional is made to match one measured line of each element, which no shift depends on: Mo 3d5/2 at 227.9 eV from the Fermi level in molybdenum (as given by the X-Ray Data Booklet); Cl 2p3/2 at 207.39 eV in HCl gas (as given by Beach, 1985); O 1s at 539.9 eV in H2O gas (as given by Ozaki et al., 2016); Ru 3d5/2 at 280 eV from the Fermi level in ruthenium (as given by the X-Ray Data Booklet).", "known_errors": "Our lab check was on faces of metals, clean and with atoms or small molecules. r²SCAN missed 19 measured shifts of the substrate's own top atoms by 0.07 eV on average, or 20% of their mean size (RPBE by 0.06 eV and PBEsol by 0.06 eV), and by 0.1 at most, and had the right sign in 15 of the 15 of 0.2 eV or more. It missed 34 binding energies by 0.20 eV on average, or 0.05% (RPBE by 0.26 eV and PBEsol by 0.27 eV), and by 0.7 at most. In a change of those from one species or surface to another it missed by 0.29 eV, or 23% of the changes' mean size. That met our own marks. It had no case like this one, with such a species on this sort of substrate, so these values' errors may be larger. A transition metal's own line in a compound is less sure: r²SCAN missed 6 measured shifts of Ti, Cr, Fe and Co between gases by 0.45 eV on average, or 18% (HSE06 by 0.30 eV). The scale of Mo is set in a metallic crystal, and carries over to other materials less well. On such scales r²SCAN's binding energies of gases were off from measurements by -0.1 to +0.1 eV for Sn, -1.2 to -0.3 eV for Ti, -1.1 to -0.3 eV for Cr, +0.3 to +0.4 eV for Fe and +0.2 to +0.9 eV for Co (at most 0.3%), and no other element was tested. A distance between such a line and another element's has that error too, and shifts between like compounds should be surer. On the molecules by which we chose the PAW files, r²SCAN's shifts differed on average from those of all-electron PySCF, whose whole core relaxes, by 0.17 eV for Mo (3%; 4 molecules; 0.04 eV in the final-state part alone), 0.09 eV for Cl (3%; 7 molecules; 0.03 eV in the final-state part alone), 0.03 eV for O (2%; 8 molecules; 0.05 eV in the final-state part alone) and 0.34 eV for Ru (5%; 3 molecules; 0.07 eV in the final-state part alone). In tests on Al, Cu or Ru, a line moved by 0.02 eV on average and 0.07 at most with the holes twice as far apart, at the same coverage (6 holes, in PBEsol); by 0.01 eV on average and 0.02 at most with a finer k-mesh (6 holes, in PBEsol); by 0.04 eV on average and 0.14 at most with a cutoff of 600 eV and exact projectors (6 holes, in r²SCAN). At the top of a tall species the holes' distance moved one by 0.11 eV. No thicker slab of a metal was tested. No shift of a surface species from a free molecule was checked against measurements, and such a one also has the error of the face's vacuum level. The lines are for this coverage, and include the field of the species in the other cells. In three PBEsol tests outside metals, a quarter of the coverage moved a line by 0.14 to 0.37 eV, or 14 to 27% of the species' change to the vacuum level. A line also depends on its structure: bonds 0.02 Å shorter moved one molecule's Hf 4f by 0.22 eV.", "doubts_on_the_structure": ["Each line's atom is described by its bonds in the structure that was used."], "substrate": {"about": "Its own lines are of a hole in a supercell of 96 atoms of the bulk crystal, at the slab's calculated lattice. The scales' crystals have lattices of their own, so even a pure metal's line can differ a little from the one that sets its scale.", "binding_energy_eV": {"Ru 3d5/2": {"r²SCAN": 279.99, "RPBE": 280.0, "PBEsol": 279.99}}, "clean_face's_work_function_eV": {"r²SCAN": 5.05, "RPBE": 4.87, "PBEsol": 5.17}, "work_function_with_the_species_in_r²SCAN_eV": 5.32}, "lines": [{"line": "Mo 3d5/2", "atom": "Mo1", "which_is": "Mo in Cl2MoO, bonded to O and 2 Cl, and to 2 Ru of the surface", "atoms_like_it_with_itself": 1, "bond_lengths_ang": {"O": [1.76], "Cl": [2.28, 2.39], "surface Ru": [2.35, 2.69]}, "height_over_the_clean_face's_outermost_heavy_atom_ang": 2.1, "binding_energy_eV": {"r²SCAN": 229.02, "RPBE": 228.89, "PBEsol": 228.88}, "shifts": [{"from": "free MoO2Cl2's Mo bonded to 2 O and 2 Cl", "eV": {"r²SCAN": -5.55, "RPBE": -5.39, "PBEsol": -5.09}, "initial-state_part_in_r²SCAN_eV": -1.54, "final-state_part_in_r²SCAN_eV": -4.01}], "in_r²SCAN": {"bader_charge_without_and_with_the_hole_e": [1.59, 1.16], "species'_gain_of_bader_electrons_with_the_hole": 1.24, "correction_for_the_hole's_images_already_included_eV": 0.0}}, {"line": "Cl 2p3/2", "atom": "Cl2", "which_is": "Cl in Cl2MoO, bonded to Mo, and to Ru of the surface", "atoms_like_it_with_itself": 1, "bond_lengths_ang": {"Mo": [2.39], "surface Ru": [2.42]}, "height_over_the_clean_face's_outermost_heavy_atom_ang": 2.5, "binding_energy_eV": {"r²SCAN": 198.86, "RPBE": 198.89, "PBEsol": 198.92}, "shifts": [{"from": "free MoO2Cl2's Cl bonded to Mo", "eV": {"r²SCAN": -2.64, "RPBE": -2.67, "PBEsol": -2.48}, "initial-state_part_in_r²SCAN_eV": 0.26, "final-state_part_in_r²SCAN_eV": -2.9}], "in_r²SCAN": {"bader_charge_without_and_with_the_hole_e": [-0.49, -0.02], "species'_gain_of_bader_electrons_with_the_hole": 0.71, "correction_for_the_hole's_images_already_included_eV": -0.01}}, {"line": "O 1s", "atom": "O3", "which_is": "O, bonded to 3 Ru of the surface", "atoms_like_it_with_itself": 1, "bond_lengths_ang": {"surface Ru": [1.98, 1.98, 1.98]}, "height_over_the_clean_face's_outermost_heavy_atom_ang": 1.2, "binding_energy_eV": {"r²SCAN": 530.36, "RPBE": 530.46, "PBEsol": 530.68}, "shifts": [{"from": "free MoO2Cl2's O bonded to Mo", "eV": {"r²SCAN": -2.99, "RPBE": -2.92, "PBEsol": -2.61}, "initial-state_part_in_r²SCAN_eV": 0.31, "final-state_part_in_r²SCAN_eV": -3.3}], "in_r²SCAN": {"bader_charge_without_and_with_the_hole_e": [-0.85, -0.64], "species'_gain_of_bader_electrons_with_the_hole": 0.81, "correction_for_the_hole's_images_already_included_eV": 0.0}}, {"line": "O 1s", "atom": "O4", "which_is": "O in Cl2MoO, bonded to Mo, and to Ru of the surface", "atoms_like_it_with_itself": 1, "bond_lengths_ang": {"Mo": [1.76], "surface Ru": [2.1]}, "height_over_the_clean_face's_outermost_heavy_atom_ang": 2.1, "binding_energy_eV": {"r²SCAN": 530.16, "RPBE": 530.21, "PBEsol": 530.39}, "shifts": [{"from": "free MoO2Cl2's O bonded to Mo", "eV": {"r²SCAN": -3.18, "RPBE": -3.17, "PBEsol": -2.9}, "initial-state_part_in_r²SCAN_eV": -0.07, "final-state_part_in_r²SCAN_eV": -3.11}], "in_r²SCAN": {"bader_charge_without_and_with_the_hole_e": [-0.87, -0.64], "species'_gain_of_bader_electrons_with_the_hole": 0.88, "correction_for_the_hole's_images_already_included_eV": 0.0}}, {"line": "Cl 2p3/2", "atom": "Cl5", "which_is": "Cl in Cl2MoO, bonded to Mo", "atoms_like_it_with_itself": 1, "bond_lengths_ang": {"Mo": [2.28]}, "height_over_the_clean_face's_outermost_heavy_atom_ang": 3.8, "binding_energy_eV": {"r²SCAN": 198.05, "RPBE": 198.11, "PBEsol": 198.11}, "shifts": [{"from": "free MoO2Cl2's Cl bonded to Mo", "eV": {"r²SCAN": -3.45, "RPBE": -3.44, "PBEsol": -3.29}, "initial-state_part_in_r²SCAN_eV": -0.98, "final-state_part_in_r²SCAN_eV": -2.47}], "in_r²SCAN": {"bader_charge_without_and_with_the_hole_e": [-0.53, 0.02], "species'_gain_of_bader_electrons_with_the_hole": 0.78, "correction_for_the_hole's_images_already_included_eV": -0.08}}, {"line": "Ru 3d5/2", "atom": "Ru6", "which_is": "surface Ru bonded to 9 Ru, and to Cl and Mo of the species", "atoms_like_it_with_itself": 1, "bond_lengths_ang": {"Ru": "2.63 to 2.85", "species Cl": [2.42], "species Mo": [2.69]}, "height_over_the_clean_face's_outermost_heavy_atom_ang": 0.1, "binding_energy_eV": {"r²SCAN": 279.82, "RPBE": 279.82, "PBEsol": 279.84}, "shifts": [{"from": "the substrate's own line", "eV": {"r²SCAN": -0.18, "RPBE": -0.17, "PBEsol": -0.15}, "initial-state_part_in_r²SCAN_eV": -0.16, "final-state_part_in_r²SCAN_eV": -0.02}], "in_r²SCAN": {"bader_charge_without_and_with_the_hole_e": [0.0, -0.27], "correction_for_the_hole's_images_already_included_eV": 0.0}}, {"line": "Ru 3d5/2", "atom": "Ru7", "which_is": "surface Ru bonded to 9 Ru, and to O of the species", "atoms_like_it_with_itself": 4, "bond_lengths_ang": {"Ru": "2.58 to 2.82", "species O": [1.98]}, "height_over_the_clean_face's_outermost_heavy_atom_ang": 0.1, "binding_energy_eV": {"r²SCAN": 279.91, "RPBE": 279.9, "PBEsol": 279.92}, "shifts": [{"from": "the substrate's own line", "eV": {"r²SCAN": -0.09, "RPBE": -0.1, "PBEsol": -0.08}, "initial-state_part_in_r²SCAN_eV": 0.03, "final-state_part_in_r²SCAN_eV": -0.12}], "in_r²SCAN": {"bader_charge_without_and_with_the_hole_e": [0.26, -0.05], "range_of_the_like_atoms'_initial-state_shifts_from_this_one_eV": [-0.03, 0.07], "correction_for_the_hole's_images_already_included_eV": 0.0}}, {"line": "Ru 3d5/2", "atom": "Ru8", "which_is": "surface Ru bonded to 9 Ru, and to Mo of the species", "atoms_like_it_with_itself": 1, "bond_lengths_ang": {"Ru": "2.63 to 2.83", "species Mo": [2.35]}, "height_over_the_clean_face's_outermost_heavy_atom_ang": 0.1, "binding_energy_eV": {"r²SCAN": 279.88, "RPBE": 279.86, "PBEsol": 279.85}, "shifts": [{"from": "the substrate's own line", "eV": {"r²SCAN": -0.11, "RPBE": -0.13, "PBEsol": -0.14}, "initial-state_part_in_r²SCAN_eV": -0.21, "final-state_part_in_r²SCAN_eV": 0.1}], "in_r²SCAN": {"bader_charge_without_and_with_the_hole_e": [-0.21, -0.49], "correction_for_the_hole's_images_already_included_eV": 0.0}}], "agreement_of_the_functionals": {"shifts_whose_sign_they_agree_on": 7, "shifts_whose_sign_they_disagree_on": 0, "other_shifts_within_0.1_eV_of_zero_in_one_or_more": 1, "their_mean_span": "0.19 eV, or 9% of the shifts' mean size"}, "clean_face's_top_atoms'_binding_energies_in_r²SCAN_eV": ["Ru bonded to 9 Ru, 0.0 Å deep: 279.65", "Ru bonded to 12 Ru, 2.0 Å deep: 280.16"], "structure": {"about": "In Å, with z along the outward normal. The atoms with lines are numbered, and the rest of the species and the slab's nearest atoms follow.", "cell_ang": [[10.788, 0.0, 0.0], [-5.394, 9.343, 0.0], [0.0, 0.0, 21.0]], "atoms": ["Mo1 0.00 0.00 0.00", "Cl2 -0.24 2.35 0.38", "O3 -0.39 -4.56 -0.92", "O4 -1.55 -0.83 0.03", "Cl5 1.44 -0.38 1.73", "Ru6 -0.38 1.79 -1.97", "Ru7 -0.38 -2.93 -2.04", "Ru8 1.00 -0.68 -2.02", "Ru -1.82 -5.36 -2.03", "Ru 1.04 -5.36 -2.03", "Ru -1.79 -0.69 -2.05", "Ru -1.73 -2.20 -4.12", "Ru 0.95 -2.20 -4.16", "Ru 0.95 2.46 -4.13", "Ru 2.30 0.14 -4.15", "Ru 2.35 -2.93 -2.10", "Ru -1.74 2.47 -4.15", "Ru -1.79 4.04 -2.10", "Ru 1.01 4.05 -2.09", "Ru 3.65 -0.64 -2.09", "Ru -0.40 -4.53 -4.18", "Ru -0.38 0.14 -4.15", "Ru 2.35 1.72 -2.09", "Ru -3.14 1.73 -2.09", "Ru -3.15 -2.95 -2.11", "Ru -5.78 1.64 -2.10"]}, "run_times": ["the ground state of a slab in VASP, in PBEsol and then RPBE and then r²SCAN (69 atoms): 1,606 s on 16 vCPUs (AMD EPYC).", "a core hole of a slab in VASP, in PBEsol and then RPBE and then r²SCAN, 8 runs (69 atoms): 1,287 to 2,052 s each on 16 vCPUs (AMD EPYC, Intel Xeon)."]}